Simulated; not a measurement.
{"formula": "CuCr2O4", "space_group": "I4_1/amd", "property": "electric field gradients and quadrupole couplings", "method": {"name": "r²SCAN+U (U = 1 eV on Cr)", "program": "dft", "known_error": "In our tests on 74 crystals, none a known magnet or with a U, 83 quadrupole couplings lay typically 10% from the measured ones, but small ones can be far off, and in four salts with nearly degenerate d orbitals Fe's Mössbauer splittings were mostly 1.6 to 3 times too large."}, "notes": ["The gradients are for atoms at rest. Vzz is the tensor's principal value of largest size. A coupling is the size of eQVzz/h, for the isotope's tabulated quadrupole moment Q (Stone, IAEA, INDC(NDS)-0833, 2021).", "The gradients are those of the magnetic state, whose order, uneven filling of the orbitals or slight distortion can give a site a gradient or an asymmetry that the structure's symmetry forbids. Where it makes a site's atoms differ, the largest is given. An NQR line leaves out the hyperfine field of that order, which would split it.", "The remaining notes are on the crystal's structure and ground state.", "r²SCAN binds monovalent Cu in oxides too weakly against divalent Cu and the metal, by about 0.1 eV for each Cu atom in our test against measurement. So it makes Cu₂O unstable against CuO and Cu, though the real one is stable.", "r²SCAN+U can choose the wrong magnetic order, or give one to a crystal that really has none."], "caution": "The crystal's structure or ground state is in some doubt; see the notes after the results.", "values": {"sites": {"Cu": {"Vzz_1e21_V_per_m2": -17.3, "asymmetry": 0.0, "Vzz_axis": "along c", "isotope": "63Cu", "quadrupole_coupling_size_MHz": 92.0, "highest_NQR_line_MHz": 46.0}, "Cr": {"Vzz_1e21_V_per_m2": -1.42, "asymmetry": 0.45, "isotope": "53Cr", "quadrupole_coupling_size_MHz": 5.13, "highest_NQR_line_MHz": 2.65}, "O": {"Vzz_1e21_V_per_m2": 2.79, "asymmetry": 0.31, "isotope": "17O", "quadrupole_coupling_size_MHz": 1.73, "highest_NQR_line_MHz": 0.509}}}, "structure": {"origin_choice": 2, "cell": {"a": 6.034, "c": 7.817}, "sites": [["Cu", "4a", 0, 0.75, 0.125], ["Cr", "8d", 0, 0, 0.5], ["O", "16h", 0, 0.0357, 0.2483]], "relaxed_in": "r²SCAN+U (U = 1 eV on Cr)", "starting_structure": "a measured one from the Crystallography Open Database"}, "ground_state": {"method": "r²SCAN+U", "program": "dft", "energy_above_hull_meV_per_atom": 15, "magnetic_order": "ferrimagnetic"}, "notes_on_the_results": {"notes": ["By Löwdin's projections, Cu's d orbitals hold 9.35 electrons, and dxy + dx²−y² − (dxz + dyz)/2 − dz² is −0.55, with z along the axis of Vzz. These counts move charge from anions to cations, so they compare only between sites with like neighbours, and to about 0.03 electron. A positive imbalance makes Vzz more positive, but uneven p orbitals, which aren't counted, often outweigh it.", "The remaining notes are on the crystal's structure and ground state.", "The gap depends on the magnetic order: on the k-points of the final runs in r²SCAN+U, an order with opposed spins at +4.4 meV per Cu or Cr atom has a gap about 0.4 eV wider than the given order's.", "The electrons with a U may settle in several states, and this is the lowest that a search found in this cell.", "The crystal has moments on Cu, which has no U, and in our tests on such compounds so narrow a gap in r²SCAN+U was typically a seventh of HSE06's."]}, "run_times": {"this_property": ["r²SCAN+U single point with electric field gradients (14 atoms, 7×7×7 k-mesh, spin-polarised): 37 s on 4 vCPUs (AMD EPYC).", "r²SCAN+U single point (14 atoms, 7×7×7 k-mesh, spin-polarised): 46 s on 4 vCPUs (AMD EPYC).", "Together these used 5.5 vCPU-minutes."]}}